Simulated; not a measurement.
{"formula": "ScNiIrSn", "space_group": "F-43m", "property": "Bader charges", "method": {"name": "r²SCAN, with Bader's analysis of the density", "program": "our DFT code", "known_error": "In our tests on over 100 crystals, our DFT code's and VASP's mean charges of an element differed by 0.01 e in the median, and by about 0.3 e at most, in perchlorates, where our DFT code's match a calculation with all the electrons."}, "notes": ["A Bader charge is not an oxidation state: in a salt it's usually smaller, and in an alloy it also counts how the atoms share the space.", "Our own script averages the atoms' charges, and gives any maximum of the density on a bond between two like atoms of a non-metal or metalloid to those atoms.", "Electrons between the atoms, as in an electride, count as an atom's unless the density has a maximum there.", "The values leave out spin–orbit coupling.", "The remaining notes are on the crystal's structure and ground state.", "r²SCAN can give a metal moments that are too large, or that the real one lacks, and can choose the wrong order."], "structure": {"cell": {"a": 6.352}, "sites": [["Sc", "4a", 0, 0, 0], ["Ni", "4c", 0.25, 0.25, 0.25], ["Ir", "4d", 0.75, 0.75, 0.75], ["Sn", "4b", 0.5, 0.5, 0.5]], "relaxed_in": "r²SCAN", "starting_structure": "a calculated one from the Alexandria database"}, "values": {"mean_charges_e": {"Sc": 1.57, "Ni": -0.31, "Ir": -1.66, "Sn": 0.4}, "mean_basin_volumes_Å3": {"Sc": 9.8, "Ni": 14.1, "Ir": 22.9, "Sn": 17.2}}, "ground_state": {"method": "r²SCAN", "program": "our DFT code", "energy_above_hull_meV_per_atom": 71, "magnetic_order": "antiferromagnetic"}, "run_times": {"this_property": ["Our DFT code, r²SCAN single point with Bader charges (8 atoms, 864 k-points, spin-polarised): 30 s on 16 vCPUs (AMD EPYC)."]}}